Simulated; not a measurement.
{"formula": "Ba4Sn2O", "space_group": "P2_1/m", "property": "lattice thermal conductivity", "of": {"temperature_K": 300}, "method": {"name": "the phonons' Boltzmann equation by relaxation times, with three-phonon and isotope scattering but none by electrons, and wave-like tunnelling between branches, on forces from r²SCAN", "program": "The DFT code and phono3py 4.13, with our own scripts for the force constants", "known_error": "In our tests near 300 K, some in PBEsol, crystals that were too anharmonic for this method or had imaginary modes came out at 0.3 to 4 times the measured value."}, "notes": ["The crystal is taken as perfectly ordered, and any mixing of its elements on one kind of site, as in a solid solution, would usually lower the conductivity, and greatly if their masses differ widely.", "In r²SCAN the crystal has no gap, or one of under 0.1 eV. Heat that electrons carry, which is most of a good metal's, is left out, and so is their scattering of phonons. In our test, InAs, InSb and black phosphorus, whose calculated gaps are under 0.1 eV, came within 13% of their measured conductivities. Cu, TiC and θ-TaN came within 15% of the lattice's part in published calculations that have that scattering, but W was 4 times as high. Al was about 2 to 3.5 times as high as published even without it. TiN, HfN, TaC and NbC, which were checked for their high values, were 4 to 9 times as high as published lattice parts.", "An element's sites are numbered in the order in which the structure lists them.", "The supercells' electrons are smeared by 0.2 eV, which weakens any anomaly that comes from the Fermi surface.", "Wavevectors q are in the reciprocal axes of the conventional cell.", "The values leave out spin–orbit coupling."], "caution": "Some of these results are doubtful; see the notes after them.", "values": {"conductivity_W_per_m_K": null}, "structure": {"cell": {"a": 8.376, "b": 7.612, "c": 8.923, "beta": 104.19}, "sites": [["Ba", "2e", 0.076, 0.25, 0.377], ["Ba", "2e", 0.5858, 0.25, 0.4387], ["Ba", "4f", 0.2723, 0.0026, 0.0656], ["Sn", "2e", 0.3591, 0.25, 0.7425], ["Sn", "2e", 0.9981, 0.25, 0.7585], ["O", "2e", 0.3152, 0.25, 0.2511]], "relaxed_in": "r²SCAN", "starting_structure": "a calculated one from the Alexandria database"}, "ground_state": {"method": "r²SCAN", "program": "dft", "energy_above_hull_meV_per_atom": 90, "magnetic_order": "none"}, "notes_on_the_results": {"notes": ["The conductivity isn't settled, since the fitted force constants give imaginary phonons, among them one of 3i cm⁻¹ at q = (5/12, 0, −1/4) (in the Brillouin zone of P2_1/m), moving the atoms mostly along b, with 80% of its kinetic energy on Ba (44% on Ba2 and 18% on Ba1) and 18% on Sn (11% on Sn1), which may be the fit's error or a real instability.", "With the imaginary modes simply left out, phono3py gives 0.48 W/(m K) at 300 K, as a mean over directions, with principal values from 0.45 to 0.54. That is by relaxation times and tunnelling, and without four-phonon scattering. It may be far off, and counts as no value. In our test in DFT, five real crystals with modes of up to 110i cm⁻¹ came out at 0.3 to 1.9 times their measured conductivities.", "Its harmonic spectrum, by frozen waves, leaves it unsettled whether any mode is imaginary. The lowest came out at 6i cm⁻¹ at q = (1/2, 0, 0).", "The remaining notes are on the crystal's structure and ground state.", "The ground state's bands, in r²SCAN, touch or overlap only slightly, and that functional can close a real gap."]}, "run_times": {"this_property": ["Drawing of randomly displaced supercells: 1 s on 4 vCPUs (AMD EPYC).", "r²SCAN single point, 104 runs: from 24 s (42 atoms, 12 k-points) to 1.8 min (70 atoms, 24 k-points) on 16 vCPUs (AMD EPYC), summing to 94 min.", "phono3py, harmonic phonons, after a fit of force constants to given forces (14 atoms, 567 q-points): 91 s on 16 vCPUs (AMD EPYC).", "phono3py, phonon Boltzmann transport by relaxation times with three-phonon scattering, after a fit of force constants to given forces (14 atoms, 567 q-points): 4.3 min on 16 vCPUs (AMD EPYC).", "Together these used 27 vCPU-hours."]}}